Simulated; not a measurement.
{"formula": "Zr2Ti", "space_group": "Pnma", "property": "magnetic ground state among collinear orders", "method": {"name": "r²SCAN", "program": "dft", "known_error": "On metals with no moment on V to Ni or in an f shell in our tests, it told rightly whether a magnet has a net moment or is an antiferromagnet in 4 of 7, gave moments to 7 of 18 that have no magnetic order, and made weak magnets' moments several times too large. Its competing phases and elements may have used any of our builds. Put on one zero, their energies agreed within 0.13 meV per atom in nine of ten, but about one magnetic run in fifty ended in another state."}, "caution": "Some of these results are doubtful; see the notes after them.", "values": {"magnetic_order": "none", "kind_of_order_is_decided_in_this_method": true, "net_moment_μB_per_formula_unit": 0.0}, "structure": {"cell": {"a": 8.51, "b": 3.105, "c": 9.759}, "sites": [["Zr", "4c", 0.0639, 0.25, 0.1355], ["Zr", "4c", 0.1061, 0.25, 0.6098], ["Ti", "4c", 0.2519, 0.25, 0.8747]], "relaxed_in": "r²SCAN", "starting_structure": "a calculated one from the Open Quantum Materials Database"}, "ground_state": {"method": "r²SCAN", "program": "dft", "energy_above_hull_meV_per_atom": 57}, "notes_on_the_results": {"notes": ["Another structure of this formula, one from OQMD in space group Cmcm, lies 14 meV per atom below the crystal.", "No lower state came from starting with parallel or opposed spins. The first, coarse run had moments, which died in the relaxation."]}}